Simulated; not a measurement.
{"formula": "MnSiO3", "space_group": "P-1", "property": "band gap and magnetic moments under pressure", "method": {"name": "r²SCAN+U (U = 1.7 eV on Mn), from cells of slightly less and more volume with the shape and atoms relaxed, at 0 K", "program": "dft", "known_error": "In our tests of r²SCAN on nine mostly stiff crystals without moments, the gap's dE/d ln V was on average 1.0 eV from the measured one and its dE/dP 7 meV per GPa, though a soft crystal's error per GPa can be many times that, and those tests say nothing of a magnet's slopes."}, "notes": ["The remaining notes are on the crystal's structure and ground state.", "In our tests on oxides of divalent Mn or Ni, the gap in r²SCAN with a U was mostly too narrow, by up to 1.8 eV.", "r²SCAN+U can choose the wrong magnetic order, or give one to a crystal that really has none."], "caution": "Some of these results are doubtful; see the notes after them.", "structure": {"cell": {"a": 6.706, "b": 7.642, "c": 11.86, "alpha": 105.6, "beta": 92.3, "gamma": 94.4}, "sites": [["Mn", "2i", 0.0285, 0.1229, 0.1467], ["Mn", "2i", 0.1296, 0.316, 0.4455], ["Mn", "2i", 0.1851, 0.5089, 0.7292], ["Mn", "2i", 0.2004, 0.6986, 0.0278], ["Mn", "2i", 0.3464, 0.9657, 0.2925], ["Si", "2i", 0.1507, 0.076, 0.6538], ["Si", "2i", 0.2456, 0.2545, 0.9091], ["Si", "2i", 0.2989, 0.5486, 0.2662], ["Si", "2i", 0.3628, 0.7404, 0.5335], ["Si", "2i", 0.4967, 0.2237, 0.1226], ["O", "2i", 0.0426, 0.0441, 0.3187], ["O", "2i", 0.0587, 0.1544, 0.9587], ["O", "2i", 0.1063, 0.2515, 0.6107], ["O", "2i", 0.11, 0.4053, 0.2689], ["O", "2i", 0.1858, 0.4511, 0.9032], ["O", "2i", 0.1954, 0.5995, 0.5658], ["O", "2i", 0.2603, 0.6961, 0.1951], ["O", "2i", 0.2664, 0.7982, 0.8704], ["O", "2i", 0.2824, 0.9449, 0.5589], ["O", "2i", 0.2984, 0.1398, 0.7765], ["O", "2i", 0.339, 0.0696, 0.1435], ["O", "2i", 0.3897, 0.6762, 0.3932], ["O", "2i", 0.4196, 0.23, 0.3997], ["O", "2i", 0.4481, 0.2587, 0.9927], ["O", "2i", 0.484, 0.4265, 0.2161]], "relaxed_in": "r²SCAN+U (U = 1.7 eV on Mn)", "starting_structure": "a measured one from the Crystallography Open Database"}, "values": {"gap_slope_with_pressure_meV_per_GPa": null, "gap_slope_with_log_volume_eV": null, "least_direct_gap_slope_with_log_volume_eV": -0.2, "log_moment_slope_with_log_volume": 0.05, "hydrostatic_bulk_modulus_GPa": 101}, "measured": ["Measured on Mn2Si2O6 (clinopyroxene P21/c): bulk modulus 102 GPa."], "ground_state": {"method": "r²SCAN+U", "program": "dft", "energy_above_hull_meV_per_atom": 0, "band_gap_eV": 3.25, "magnetic_order": "ferrimagnetic", "kind_of_order_is_decided_in_this_method": false}, "notes_on_the_results": {"notes": ["With 2% less and more volume (steps of 0.02 in ln V), and the shape and atoms relaxed, in the same magnetic order, the pressure changes by +2.14 and −1.89 GPa, which is a bulk modulus of 101 GPa. Each 1% of volume changes a by 0.36%, b by 0.31% and c by 0.39%, and the angles too.", "The r²SCAN+U gap changes by −17 meV when squeezed and by +2 meV when stretched. Those make no single slope. The squeezed side alone gives a dE/d ln V of 0.83 eV and the stretched side 0.09, and neither counts as a result.", "The least direct gap changes by +1 meV when squeezed and by −8 meV when stretched, so its dE/d ln V is −0.20 eV and its dE/dP is 2.0 meV per GPa. The two sides differ, so that slope is rough.", "The integral of the spin density's size, which is 0.98 μB per atom, changes by −0.10% when squeezed and by +0.09% when stretched, so d ln m/d ln V is 0.05. The net moment doesn't change.", "A slope of under 1 eV in the volume is within the method's error, so even its sign is unsure.", "The remaining notes are on the crystal's structure and ground state.", "The magnetic order is undecided, since the lowest states are too close to rank with confidence.", "The gap depends on the order: in r²SCAN+U and on the same k-points, another state, with opposed spins and no net moment, has a gap that is 0.08 eV wider."]}, "run_times": {"this_property": ["r²SCAN+U relaxation in a fixed cell, 11 runs (50 atoms, 84 k-points, spin-polarised): from 4.1 min (3 steps) to 21 min (6 steps) on 16 vCPUs, summing to 91 min.", "r²SCAN+U single point with band energies, 3 runs (50 atoms, 84 k-points, bands at 51 k-points, spin-polarised): 2.2 to 2.6 min each on 16 vCPUs (AMD EPYC), summing to 7.2 min.", "Together these used 26 vCPU-hours."]}}